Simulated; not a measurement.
{"formula": "Zr2WO4(PO4)2", "space_group": "Pbcn", "property": "point defect", "of": {"defect": "interstitial Zr"}, "method": {"name": "DD-RSH-CAM supercell at one k-point, with the atoms held where r²SCAN left them after a search in PBEsol, and corrected for its size", "program": "VASP 6.6.1, with our DFT code for the band gap and the permittivities, and pydefect 0.10.1 for the correction"}, "notes": ["Charges from +4 to +2 were calculated, in a supercell of 68 atoms whose images lie 9.2 Å apart. There, at one mean-value k-point, away from Γ, VASP relaxed eleven defect structures with PBEsol, and then, with r²SCAN, the best at each charge that the defect held. A relaxation stops, often at its first step in the second functional, once it is predicted to gain under 4 meV more in the first or 8 meV in the second, and that gain is counted. One that runs out of steps may have up to 50 meV left. The size correction (after Kumagai and Oba) uses a static permittivity of 8.0 to 9.4 by axis.", "Where Zr has a partly filled d or f shell, its levels are less sure, since its structures and spins come from semilocal functionals, and a hybrid too can misplace such a shell.", "Each charge's spin was chosen at a k-point that splits degenerate levels, and in PBEsol unless another came close there, so a higher one may be the true one. Only its likeliest places were calculated, so a lower one may have been missed. Only the nearest neighbours are listed, so longer bonds may be left out.", "The remaining notes are on the crystal's structure and ground state.", "In a wide-gap oxide of Ti, V, Nb, Ta, Mo or W, the gap in r²SCAN is typically 0 to 15% below the measured edge of absorption, by our tests."], "caution": "Some of these results are doubtful; see the notes after them.", "values": {"host_band_gap_eV": 7.57, "stable_charges": null, "transition_levels": [{"charges": "+4/+3", "above_valence_band_eV": 4.51, "below_conduction_band_eV": 3.07}, {"charges": "+3/+2", "above_valence_band_eV": 5.19, "below_conduction_band_eV": 2.38}, {"charges": "+2/+1", "above_valence_band_eV": null, "below_conduction_band_eV": null}, {"charges": "+1/0", "above_valence_band_eV": null, "below_conduction_band_eV": null}]}, "structure": {"cell": {"a": 12.385, "b": 9.23, "c": 9.407}, "sites": [["Zr", "8d", 0.1307, 0.226, 0.0479], ["W", "4c", 0, 0.5384, 0.25], ["P", "8d", 0.1433, 0.1169, 0.3947], ["O", "8d", 0.0279, 0.1698, 0.4168], ["O", "8d", 0.0701, 0.3503, 0.8727], ["O", "8d", 0.0939, 0.4263, 0.1602], ["O", "8d", 0.1517, 0.0449, 0.9289], ["O", "8d", 0.1764, 0.1412, 0.239], ["O", "8d", 0.2192, 0.2008, 0.4935]], "relaxed_in": "r²SCAN", "starting_structure": "a calculated one from the Materials Project"}, "ground_state": {"method": "r²SCAN", "program": "our DFT code", "energy_above_hull_meV_per_atom": 5, "magnetic_order": "none"}, "notes_on_the_results": {"notes": ["VASP then ran DD-RSH-CAM on three of the defect's structures and on the perfect cell, with the atoms held. Those are the states that were stable in r²SCAN or might become so, with any other spin that lay lowest in PBEsol but that neither of the two could hold, and the hybrid hasn't tested any other charge. The valence-band top is the perfect cell's highest level, moved by r²SCAN's step from its k-point to the true top, and the gap of 7.6 eV is DD-RSH-CAM's by our DFT code. These values leave out spin–orbit coupling, which narrows the ground state's gap by 0.02 eV. DD-RSH-CAM's share of exact exchange falls from 100% at short range to 33% at long range, which is the inverse of the crystal's electronic permittivity, and is half way between at 0.4 Å. Where a band edge is made of d levels whose shell isn't full, DD-RSH-CAM's gap can be far too wide: by 1 to 3 eV in the monoxides from MnO to NiO (Liu et al., 2020, J. Phys.: Condens. Matter 32, 015502). In our tests it is 0.7 eV too wide in TiO₂, whose shell is empty, and in LiCoO₂, whose cobalt has no moment, it is 6.5 eV where HSE06 gives 4.2.", "As the Fermi level rises through the gap, the defect's charge seems to go from +4 to +3, then +2, then +1, then 0. (+4/+3) lies 4.51 eV above the valence-band top and 3.07 eV below the conduction-band bottom. (+3/+2) lies 5.19 eV above the valence-band top and 2.38 eV below the conduction-band bottom. (+2/+1) isn't settled: at a charge of +1, a further electron may well be held like the one before it, but this method can't show by how much. (+1/0) isn't settled: at a charge of +1, a further electron may well be held like the one before it, but this method can't show by how much. It isn't known whether the defect can turn negative.", "Counting from the valence-band top, the study from r²SCAN's energies, in HSE06's gap of 5.3 eV, has (+4/+3) at 3.23 eV; (+3/+2) at 3.96 eV; (+2/+1) not settled; (+1/0) not settled. That puts (+4/+3) 2.04 eV and (+3/+2) 1.31 eV below HSE06's conduction-band bottom. Not all of that study's levels are settled.", "At a charge of +4, it has 7 O at 2.15 to 2.25 Å. At a charge of +3, with one unpaired electron and 91% of the atoms' spin on one Zr, it has 7 O at 2.19 to 2.34 Å. At a charge of +2, with two unpaired electrons and 89% of the atoms' spin on one W and one Zr, it has 7 O at 2.21 to 2.37 Å.", "At a charge of +2, DD-RSH-CAM leaves a force of 1.1 eV/Å, net of any in the perfect cell, on an atom, so that state might gain up to some tenths of an eV by relaxing."], "on_the_method": {"known_error": "This sort of defect wasn't checked systematically, but donors' levels deeper than 0.1 eV were 0.4 eV from measured ones on average, and anion vacancies' 0.2 eV."}}, "run_times": {"this_property": ["Our DFT code, r²SCAN DFPT permittivity and Born charges with their ground state (68 atoms, 8 k-points, further k-points of its own for the field's response): 80 s on 16 vCPUs (Intel Xeon).", "Our DFT code, RPA@r²SCAN dielectric matrix at one q-point with its ground state (68 atoms, 1 k-point, 4,486 empty bands, 100 eV screening cutoff): 9.8 min on 16 vCPUs (AMD EPYC).", "Our DFT code, DD-RSH-CAM single point (68 atoms, 4 k-points): 4.7 min on 32 vCPUs (AMD EPYC).", "Our DFT code, DD-RSH-CAM's screened stand-in single point with band energies (68 atoms, 4 k-points, bands at 3 k-points): 6.2 min on 32 vCPUs (Intel Xeon).", "Our DFT code, HSE06 single point with band energies (68 atoms, 4 k-points, bands at 3 k-points): 6.5 min on 32 vCPUs (AMD EPYC).", "Our DFT code, r²SCAN single point with band energies (68 atoms, 24 k-points, bands at 4 k-points): 24 s on 16 vCPUs (AMD EPYC).", "Our DFT code, r²SCAN DFPT Γ-point phonons, permittivity and Born charges with their ground state (68 atoms, 8 k-points, further k-points of its own for the field's response): 4.9 min on 16 vCPUs (AMD EPYC).", "pydefect, finite-size charge corrections, 18 runs: 2 to 3 s each on 4 vCPUs (AMD EPYC), summing to 45 s.", "Its runs, timed or not, include those on the perfect crystal, and the semilocal search for the defect's structures."]}}